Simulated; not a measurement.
{"formula": "AgAl5S8", "space_group": "F-43m", "property": "surface energy and band edges", "of": {"face": "(1 1 0)", "termination": "S (out of AlS2), with AlS (out of AlS2) at 0.25 Å and AgAl3S4 at 1.91 Å beneath it as cut"}, "method": {"name": "r²SCAN on a slab, with HSE06 for the band edges that are marked so", "program": "dft", "known_error": "In our tests on ten faces, ionisation energies were on average 0.4 eV off in HSE06 and 0.8 in r²SCAN, and up to 1.1 and 1.7 too low (MgO), and seven faces' affinities 0.3 and 0.4 eV off on average, and up to 0.9 and 1.2; the surface energy is untested."}, "notes": ["The band edges are the crystal's own, and leave out the face's states in the gap.", "The cut isn't flat, but goes round some atoms.", "The cut breaks 11.0 Al–S (2.52 Å) and 2.8 Ag–S (2.40 Å) bonds per nm², for the two new faces together.", "The slab is bare and stoichiometric. A learned potential (PET-OMat) chose its cut and starting positions, from which r²SCAN relaxed it, with its middle held. A reconstruction may have been missed.", "The remaining notes are on the crystal's structure and ground state.", "r²SCAN puts Cu's and Ag's filled d levels too high, so such a compound's gap is typically 0.6 to 1.1 eV too narrow, and can close."], "structure": {"cell": {"a": 10.12}, "sites": [["Ag", "4a", 0, 0, 0], ["Al", "4c", 0.25, 0.25, 0.25], ["Al", "16e", 0.6318, 0.6318, 0.6318], ["S", "16e", 0.3832, 0.3832, 0.3832], ["S", "16e", 0.8632, 0.8632, 0.8632]], "relaxed_in": "r²SCAN", "starting_structure": "a calculated one from the Materials Project", "slab": {"atoms": 70, "thickness_A": 17.9, "surface_cell": {"a": 7.16, "b": 10.12, "gamma": 90.0}}}, "values": {"surface_energy_J_per_m2": 0.61, "ionisation_energy_eV": 5.82, "electron_affinity_eV": 3.9, "ionisation_energy_hse06_eV": 6.24, "electron_affinity_hse06_eV": 3.85, "gap_at_face_eV": 1.82, "filled_surface_states_above_valence_top_eV": 0.1, "tensile_surface_stress_averaged_over_directions_N_per_m": 0.9, "outer_atoms_move_out_from_slab_middle_A": {"S": -0.16}}, "ground_state": {"method": "r²SCAN", "program": "dft", "energy_above_hull_meV_per_atom": 27, "magnetic_order": "none"}, "run_times": {"this_property": ["The learned potential PET-OMat, first guess at the structure, which DFT may not use (14 atoms): 9 s on 4 vCPUs (Intel Xeon).", "The learned potential PET-OMat, screening and relaxations of candidate slabs, 3 runs (at most 128 atoms): from 87 s (1 face) to 7.5 min (8 faces) on 16 vCPUs, summing to 13 min.", "r²SCAN single point, 12 runs: from 14 s (70 atoms, 6 k-points, cell with vacuum) to 4.6 min (84 atoms, 64 k-points, cell with vacuum) on 16 vCPUs, summing to 15 min.", "r²SCAN single point, 7 runs: from 16 s (14 atoms, 45 k-points) to 4.5 min (14 atoms, 880 k-points) on 4 vCPUs (Intel Xeon), summing to 9.7 min.", "r²SCAN single point, 4 runs: from 7 s (14 atoms, 42 k-points) to 40 s (56 atoms, 9 k-points, cell with vacuum) on 4 vCPUs, summing to 94 s.", "r²SCAN single point (84 atoms, 6 k-points, cell with vacuum): 33 s on 16 vCPUs (AMD EPYC).", "r²SCAN relaxation in a fixed cell, 2 runs (cell with vacuum): 40 s (56 atoms, 9 k-points, 7 steps) and 47 s (84 atoms, 6 k-points, 5 steps) on 16 vCPUs (AMD EPYC).", "r²SCAN relaxation in a fixed cell, 4 runs (cell with vacuum): from 22 s (42 atoms, 6 k-points, 6 steps) to 2.9 min (112 atoms, 6 k-points, 8 steps) on 16 vCPUs, summing to 5.3 min.", "r²SCAN single point with band energies, 3 runs (cell with vacuum): from 55 s (70 atoms, 6 k-points, bands at 14 k-points) to 3.1 min (84 atoms, 9 k-points, bands at 15 k-points) on 16 vCPUs, summing to 5.7 min.", "r²SCAN single point with band energies, 2 runs (14 atoms, bands at 1 k-point): 8 s (3×3×3 k-mesh) and 11 s (4×4×4 k-mesh) on 4 vCPUs (Intel Xeon).", "HSE06 single point with band energies (14 atoms, 4×4×4 k-mesh, bands at 1 k-point): 27 s on 16 vCPUs (AMD EPYC).", "HSE06 single point, 3 runs (cell with vacuum): from 40 s (56 atoms, 2 k-points) to 78 s (84 atoms, 2 k-points) on 16 vCPUs, summing to 2.6 min.", "Together these used 12 vCPU-hours.", "These runs were for 5 cuts of its faces together."]}}